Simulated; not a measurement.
{"formula": "Ca3MoO6", "space_group": "C2/m", "property": "Seebeck coefficient against doping and temperature", "of": {"carriers": "holes"}, "method": {"name": "Boltzmann equation at a constant relaxation time, on HSE06's bands with spin–orbit coupling, as our own script fitted them to its levels and r²SCAN's", "program": "The DFT code and BoltzTraP2 26.3.1", "known_error": "In our only tests with gaps over 1 eV in r²SCAN, on three oxides and TiCoSb, whose gaps reach 2.2 eV, it fell short of all 14 measured coefficients, typically by a third."}, "notes": ["BoltzTraP2 interpolated the bands from 303 k-points that symmetry leaves distinct, and misses further points near the edges by about 1 meV.", "Each mass is that of one parabolic band with as many holes and the same conductivity or Seebeck coefficient.", "The values without an axis are for grains of all orientations side by side. In so low a symmetry the axes are the conductivity's principal ones, which are found anew at each doping and temperature.", "While one sign of carrier conducts, the coefficient depends on how the relaxation time changes with energy, and not on its length. The second set of values has scattering in proportion to the density of states, which in doped crystals missed measurements by more, nearly always falling short, and sometimes had the wrong sign.", "Doping only moves the Fermi level in the static crystal's bands, which is crude at 10²¹ per cm³. Phonon drag and polarons are left out, and whether the crystal can be so doped or so heated isn't calculated.", "The remaining notes are on the crystal's structure and ground state.", "The gap in r²SCAN is typically 20 to 30% too narrow, by our tests."], "caution": "Some of these results are doubtful; see the notes after them.", "values": {"net_doping_per_cm3": [1e+18, 1e+19, 1e+20, 1e+21], "seebeck_coefficient_microvolt_per_K": {"300 K": [807, 609, 410, 212], "600 K": [857, 658, 460, 261], "900 K": [888, 690, 492, 293]}, "seebeck_coefficient_with_scattering_by_density_of_states_microvolt_per_K": {"300 K": [792, 593, 395, 198], "600 K": [850, 651, 453, 255], "900 K": [883, 685, 486, 288]}, "seebeck_coefficient_by_axis_microvolt_per_K": {"best conducting": {"300 K": [797, 599, 401, 214], "600 K": [860, 662, 463, 263], "900 K": [888, 690, 491, 292]}, "second": {"300 K": [816, 617, 418, 207], "600 K": [852, 653, 455, 257], "900 K": [886, 688, 489, 291]}, "third": {"300 K": [810, 611, 413, 215], "600 K": [858, 660, 462, 262], "900 K": [892, 694, 496, 298]}}, "conductivity_over_relaxation_time_1e18_per_ohm_m_s": {"300 K": [0.0044, 0.044, 0.44, 4.3], "600 K": [0.0036, 0.036, 0.36, 3.5], "900 K": [0.003, 0.03, 0.3, 3.0]}, "conductivity_over_relaxation_time_by_axis_1e18_per_ohm_m_s": {"best conducting": {"300 K": [0.0051, 0.051, 0.5, 4.9], "600 K": [0.0042, 0.042, 0.42, 4.1], "900 K": [0.0036, 0.036, 0.36, 3.5]}, "second": {"300 K": [0.0046, 0.046, 0.46, 4.5], "600 K": [0.0037, 0.037, 0.36, 3.5], "900 K": [0.003, 0.03, 0.3, 3.0]}, "third": {"300 K": [0.0035, 0.035, 0.35, 3.4], "600 K": [0.0029, 0.029, 0.29, 2.8], "900 K": [0.0025, 0.025, 0.25, 2.4]}}, "fermi_level_below_the_valence_band_top_eV": {"300 K": [-0.19, -0.13, -0.07, 0.0], "600 K": [-0.42, -0.3, -0.18, -0.06], "900 K": [-0.67, -0.49, -0.31, -0.13]}, "conductivity_mass_in_electron_masses": {"300 K": [6.5, 6.5, 6.5, 6.6], "600 K": [7.8, 7.8, 7.9, 8.1], "900 K": [9.3, 9.3, 9.3, 9.5]}, "seebeck_mass_in_electron_masses": {"300 K": [11, 11, 11, 11], "600 K": [8.3, 8.3, 8.3, 8.0], "900 K": [7.1, 7.1, 7.1, 6.9]}, "highest_power_factor_over_relaxation_time_1e10_W_per_m_K2_s": {"300 K": 19, "600 K": 24, "900 K": 26}, "doping_at_that_power_factor_per_cm3": {"300 K": 1e+21, "600 K": 1e+21, "900 K": 1e+21}, "seebeck_coefficient_at_that_power_factor_microvolt_per_K": {"300 K": 212, "600 K": 261, "900 K": 293}, "gap_of_these_bands_eV": 3.72}, "structure": {"cell": {"a": 9.689, "b": 5.7, "c": 5.658, "beta": 123.59}, "sites": [["Ca", "2a", 0, 0, 0], ["Ca", "4i", 0.2466, 0, 0.7164], ["Mo", "2d", 0, 0.5, 0.5], ["O", "4i", 0.2816, 0, 0.1576], ["O", "8j", 0.0704, 0.2651, 0.3455]], "relaxed_in": "r²SCAN", "starting_structure": "a calculated one from the Alexandria database"}, "ground_state": {"method": "r²SCAN", "program": "dft", "energy_above_hull_meV_per_atom": 44, "magnetic_order": "none"}, "notes_on_the_results": {"notes": ["The holes are so heavy that they may hop rather than move in bands, which the calculation assumes.", "The bands are r²SCAN's, corrected by a fit to HSE06's own levels at 57 k-points. Near the edges the fit misses a point that is left out of it by about 6 meV, on average.", "The bands have a gap of 3.72 eV, against a gap of 2.71 eV in r²SCAN with spin–orbit coupling.", "Within 0.3 eV of their top, the valence bands have maxima at the zone-boundary point k = (1, 0, 0) (one valley), at Γ (one valley, 0.09 eV lower), at the zone-boundary point k = (1, 0, −0.5) (one valley, 0.15 eV lower) and at Γ (one valley, 0.23 eV lower). Here k is in the reciprocal axes of the conventional cell. Valleys with a barrier of under 15 meV between them count as one.", "The highest power factor is sought among the dopings of 10¹⁷ to 10²¹ per cm³ that give the coefficient the carriers' own sign, and leave the Fermi level within 0.5 eV of the gap. At 300, 600 and 900 K it is still rising at one of those limits.", "The remaining notes are on the crystal's structure and ground state.", "The crystal lies 44 meV per atom above another structure of this formula, one from Alexandria in space group R-3."]}, "run_times": {"this_property": ["r²SCAN+SOC single point with band energies, 6 runs (10 atoms, 4×4×4 k-mesh): from 8 s (bands at 11 k-points) to 25 s (bands at 120 k-points) on 16 vCPUs (Intel Xeon), summing to 92 s.", "Gaussian-process model of a hybrid's correction to the bands, 3 runs: 2 s each on 4 vCPUs (Intel Xeon), summing to 6 s.", "HSE06+SOC single point with band energies, 2 runs (10 atoms, 36 k-points, light settings): 55 s (bands at 19 k-points) and 2.9 min (bands at 24 k-points) on 16 vCPUs (Intel Xeon).", "BoltzTraP2, band interpolation and Boltzmann transport (10 atoms, 11 bands, 303 irreducible k-points): 7 s on 4 vCPUs (Intel Xeon).", "BoltzTraP2, band interpolation and search for valleys (10 atoms, 11 bands, 303 irreducible k-points): 4 s on 4 vCPUs (Intel Xeon).", "Together these used 86 vCPU-minutes."]}}